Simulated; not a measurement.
{"formula": "ZrFeRhAl", "space_group": "F-43m", "property": "effective masses", "method": {"name": "r²SCAN without spin–orbit coupling or phonons, as the bare bands' conductivity masses, averaged over each edge's carriers at 300 K", "program": "The DFT code and BoltzTraP2 26.3.1", "known_error": "We have no test on magnets, whose masses depend strongly on the functional."}, "notes": ["The distance to the next band is the least at one k-point, among the states within 0.1 eV of the edge.", "Spin–orbit coupling splits a degenerate valence top, and in our tests on nine cubic crystals made the holes' density-of-states mass 1.8 times lighter.", "The moments are held in their order, which a real crystal may have lost at 300 K. Another order, even of nearly the same energy, can halve or double a heavy mass.", "The remaining notes are on the crystal's structure and ground state.", "r²SCAN puts the magnetic metals Cr, Fe and Co too low in energy beside many of their compounds, so one that has been made can seem unstable, most of all where that element is among its competing phases.", "r²SCAN can choose the wrong magnetic order, or give one to a crystal that really has none."], "caution": "Some of these results are doubtful; see the notes after them.", "values": {"electron_mass_mₑ": 0.97, "electron_density_of_states_mass_mₑ": 3.1, "effective_density_of_conduction_states_at_300_K_per_cm3": 1.4e+20, "distance_to_the_next_conduction_band_of_its_spin_eV": 0.0, "hole_mass_mₑ": 0.39, "hole_density_of_states_mass_mₑ": 1.4, "effective_density_of_valence_states_at_300_K_per_cm3": 4.3e+19, "distance_to_the_next_valence_band_of_its_spin_eV": 0.0}, "structure": {"cell": {"a": 6.178}, "sites": [["Zr", "4a", 0, 0, 0], ["Fe", "4c", 0.25, 0.25, 0.25], ["Rh", "4d", 0.75, 0.75, 0.75], ["Al", "4b", 0.5, 0.5, 0.5]], "relaxed_in": "r²SCAN", "starting_structure": "a calculated one from the Open Quantum Materials Database"}, "ground_state": {"method": "r²SCAN", "program": "dft", "energy_above_hull_meV_per_atom": 93, "magnetic_order": "antiferromagnetic"}, "notes_on_the_results": {"notes": ["Three bands of one spin meet at the valence top.", "The gap of these bands, 0.26 eV, is well under HSE06's, 0.69, but HSE06 can overstate the gaps of such compounds, so either may be the nearer.", "The real crystal may be a metal, without these band edges.", "The magnetic cell is twice as large as the crystal's primitive cell. That folds the bands, so the next band can be the same one, brought from another wavevector.", "The remaining notes are on the crystal's structure and ground state.", "Calculated moments can open a gap as narrow as this crystal's in one that is really a metal, as r²SCAN's do in TaSe₂, though a real gap may also be wider."]}, "run_times": {"this_property": ["r²SCAN single point with band energies, 6 runs (8 atoms, 432 k-points, spin-polarised): from 15 s (bands at 58 k-points) to 25 s (bands at 320 k-points) on 16 vCPUs (AMD EPYC), summing to 2.0 min.", "BoltzTraP2, band interpolation and Boltzmann transport (8 atoms, 10 bands, 820 irreducible k-points): 47 s on 4 vCPUs (AMD EPYC).", "Together these used 35 vCPU-minutes."]}}